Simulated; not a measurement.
{"formula": "NaH", "space_group": "Fm-3m", "property": "relaxed structure and ground state", "method": {"name": "r²SCAN", "program": "VASP 6.6.1", "in_general": "The crystal is relaxed with density functional theory in VASP, a plane-wave PAW code, using r²SCAN, a meta-GGA functional, with spin. DFT starts from a learned potential's guess (PET-MAD or PET-OMat) where that lies near the starting structure, and from the starting structure too where the guess goes far. A few collinear magnetic orders are tried wherever a moment survives, and the relaxation keeps the starting symmetry unless such an order lowers it. All this is at 0 K, for perfectly ordered crystals, without zero-point energy, spin–orbit coupling, a Hubbard U or long-range dispersion forces. VASP gives the energies, forces and stresses, and our own optimiser moves the atoms and the cell, with the stress corrected for the finite cutoff."}, "structure": {"cell": {"a": 4.779}, "sites": [["Na", "4a", 0, 0, 0], ["H", "4b", 0.5, 0.5, 0.5]], "relaxed_in": "r²SCAN", "starting_structure": "a measured one from the Crystallography Open Database", "before_relaxation": {"space_group": "Fm-3m", "cell": {"a": 4.88}, "sites": [["Na", "4a", 0, 0, 0], ["H", "4b", 0.5, 0.5, 0.5]]}}, "values": {"volume_Å3_per_atom": 13.65, "density_g_per_cm3": 1.46, "formation_energy_eV_per_atom": -0.298, "cohesive_energy_eV_per_atom": 2.0, "band_gap_eV": 4.43, "least_direct_gap_eV": 5.27, "magnetic_order": "none"}, "measured": ["Measured at an unlisted temperature: a = 4.880 Å (Wyckoff, Crystal Structures, volume 1, 1963; COD 9008680). The relaxed volume is 6.1% smaller."], "notes_on_the_results": {"notes": ["Relaxed NaH: space group Fm-3m, 2 atoms in the primitive cell, 13.65 Å³ per atom, 1.46 g/cm³", "Neighbours: Na has 6 H at 2.39 Å [NaH₆ octahedron]. H has 6 Na at 2.39 Å. The shortest Na–Na distance is 3.38 Å.", "Formation energy: −0.298 eV per atom, from bcc Na (space group Im-3m) and H₂ molecules.", "Cohesive energy: 2.00 eV per atom, from free atoms. The elements' own are Na 1.08, H 2.33.", "Magnetism: no moments survive from a start with parallel spins.", "Band gap (r²SCAN): 4.43 eV, indirect, from W to L. The least direct gap is 5.27 eV, at L."]}, "run_times": {"this_calculation": ["VASP, r²SCAN single point, 2 runs (2 atoms): 7 s (6×6×6 k-mesh, spin-polarised, light settings) and 7 s (9×9×9 k-mesh) on 4 vCPUs (AMD EPYC).", "The learned potential PET-OMat, finite-difference Hessian to precondition DFT's relaxation (2 atoms): 9 s on 4 vCPUs (AMD EPYC).", "VASP, r²SCAN relaxation (2 atoms, 6×6×6 k-mesh, 3 steps): 16 s on 4 vCPUs (AMD EPYC).", "VASP, r²SCAN single point with band energies (2 atoms, 7×7×7 k-mesh, bands at 80 k-points): 12 s on 4 vCPUs (AMD EPYC).", "Together these used 3.4 vCPU-minutes."]}}